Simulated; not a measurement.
{"formula": "CoIr", "space_group": "R-3m", "property": "Bader charges", "method": {"name": "r²SCAN, with Bader's analysis of the density", "program": "our DFT code", "known_error": "In our tests on over 100 crystals, our DFT code's and VASP's mean charges of an element differed by 0.01 e in the median, and by about 0.3 e at most, in perchlorates, where our DFT code's match a calculation with all the electrons."}, "notes": ["A Bader charge is not an oxidation state: in a salt it's usually smaller, and in an alloy it also counts how the atoms share the space.", "Our own script averages the atoms' charges, and gives any maximum of the density on a bond between two like atoms of a non-metal or metalloid to those atoms.", "Electrons between the atoms, as in an electride, count as an atom's unless the density has a maximum there.", "The values leave out spin–orbit coupling.", "The remaining notes are on the crystal's structure and ground state.", "r²SCAN puts the magnetic metals Cr, Fe and Co too low in energy beside many of their compounds, so one that has been made can seem unstable, most of all where that element is among its competing phases.", "r²SCAN can give a metal moments that are too large, or that the real one lacks, and can choose the wrong order."], "caution": "The crystal's structure or ground state is in some doubt; see the notes after the results.", "structure": {"cell": {"a": 2.652, "c": 12.611}, "sites": [["Co", "3a", 0, 0, 0], ["Ir", "3b", 0, 0, 0.5]], "relaxed_in": "r²SCAN", "starting_structure": "a calculated one from the Open Quantum Materials Database"}, "values": {"mean_charges_e": {"Co": 0.4, "Ir": -0.4}, "mean_basin_volumes_Å3": {"Co": 10.2, "Ir": 15.4}}, "ground_state": {"method": "r²SCAN", "program": "our DFT code", "energy_above_hull_meV_per_atom": 46, "magnetic_order": "antiferromagnetic"}, "notes_on_the_results": {"notes": ["The remaining notes are on the crystal's structure and ground state.", "Another structure of this formula, one from the Materials Project in space group P-6m2, lies 35 meV per atom below the crystal.", "In its magnetic order, a distortion shifts atoms by up to 0.01 Å, which is averaged out in the structure that is given."]}, "run_times": {"this_property": ["Our DFT code, r²SCAN single point with Bader charges (8 atoms, 2,700 k-points, spin-polarised): 66 s on 16 vCPUs (AMD EPYC)."]}}